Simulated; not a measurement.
{"formula": "HgSnBi2", "space_group": "R-3m", "property": "band gap", "method": {"name": "HSE06, without phonons or spin–orbit coupling", "program": "dft", "known_error": "In our tests HSE06 closed several narrow gaps, of up to 0.3 eV, and an optical one of 0.75 eV. A zero can also be false where the real crystal has a lower symmetry."}, "values": {"band_gap_eV": 0.0, "band_gap_with_spin_orbit_eV": null}, "structure": {"cell": {"a": 4.378, "c": 21.464}, "sites": [["Hg", "3a", 0, 0, 0], ["Sn", "3b", 0, 0, 0.5], ["Bi", "6c", 0, 0, 0.2509]], "relaxed_in": "r²SCAN+rVV10", "starting_structure": "a calculated one from the Alexandria database"}, "ground_state": {"method": "r²SCAN+rVV10", "program": "dft", "energy_above_hull_meV_per_atom": 100, "band_gap_eV": 0.0, "band_gap_with_spin_orbit_eV": 0.0, "magnetic_order": "none"}, "notes_on_the_results": {"notes": ["HSE06 with spin–orbit coupling wasn't run, since so plain a metal would have no gap with it either."]}, "run_times": {"this_property": ["HSE06 single point with band energies (4 atoms, 108 k-points, bands at 9 k-points): 20 s on 16 vCPUs (AMD EPYC)."]}}